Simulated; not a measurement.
{"formula": "Mn2GaC", "space_group": "P6_3/mmc", "property": "plasma frequency and Fermi velocity", "method": {"name": "r²SCAN", "program": "The DFT code and BoltzTraP2 26.3.1", "known_error": "In our tests on 28 metals, its plasma frequencies missed the measured ones by 13% in the median and were mostly too high, most of all in the magnets Fe and FeSn, at 1.7 and 2.6 times the measured."}, "notes": ["BoltzTraP2 interpolated the bands from 765 irreducible k-points. The sums over the Fermi surface are at 300 K, without spin–orbit coupling. The plasma frequency is Drude's, unscreened. All electrons are taken to have one mean free path λ, which isn't calculated. Correlations that make electrons heavier are left out.", "These are the figures of the magnetic order that is given, and can change much with that order.", "The remaining notes are on the crystal's structure and ground state.", "r²SCAN can give a metal moments that are too large, or that the real one lacks, and can choose the wrong order."], "values": {"plasma_frequency_eV": 2.61, "rms_fermi_velocity_1e5_m_per_s": 2.71, "resistivity_times_mean_free_path_1e-16_ohm_m2": 22.9, "lowest_plasma_frequency_eV": 2.07, "highest_plasma_frequency_eV": 2.85, "resistivity_times_mean_free_path_along_best_axis_1e-16_ohm_m2": 21.8, "resistivity_times_mean_free_path_along_worst_axis_1e-16_ohm_m2": 25.5}, "structure": {"cell": {"a": 2.881, "c": 12.56}, "sites": [["Mn", "4f", "1/3", "2/3", 0.5855], ["Ga", "2c", "1/3", "2/3", 0.25], ["C", "2a", 0, 0, 0]], "relaxed_in": "r²SCAN", "starting_structure": "a calculated one, made by putting other elements into a structure from the Materials Project or the Crystallography Open Database and relaxing it with the learned potential PET-OMat"}, "ground_state": {"method": "r²SCAN", "program": "dft", "energy_above_hull_meV_per_atom": 0, "magnetic_order": "antiferromagnetic"}, "notes_on_the_results": {"notes": ["The plasma frequency is 2.85 eV in the ab plane and 2.07 along c, with a root mean square of 2.61. On their own k-mesh, these sums have 0.40 states per eV and atom at the Fermi level.", "The resistivity times λ is 21.8 × 10⁻¹⁶ Ω m² in the ab plane and 25.5 along c, with a harmonic mean of 22.9."]}, "run_times": {"this_property": ["r²SCAN single point with band energies, 5 runs (8 atoms, 1,156 k-points, spin-polarised): from 11 s (bands at 111 k-points) to 25 s (bands at 765 k-points) on 16 vCPUs (AMD EPYC), summing to 82 s.", "BoltzTraP2, band interpolation and Boltzmann transport, 3 runs (8 atoms, 8 bands): from 8 s (111 irreducible k-points) to 8 s (765 irreducible k-points) on 4 vCPUs (Intel Xeon), summing to 24 s.", "Together these used 23 vCPU-minutes."]}}